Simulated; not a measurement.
{"formula": "Mn2RuN", "space_group": "R3m", "property": "Mössbauer parameters", "of": {"nucleus": "99Ru"}, "method": {"name": "r²SCAN", "program": "dft", "known_error": "In our tests its isomer shifts missed 11 measured ones by 0.06 mm/s on average, of a range of 1.9."}, "notes": ["The parameters are for atoms at rest. Velocities are for the γ ray of 89.4 keV. The coupling is eQVzz, for the excited level's tabulated quadrupole moment Q of +231 mb (Stone, IAEA, INDC(NDS)-0833, 2021).", "The hyperfine field rests on the calculated magnetic order, leaves out its orbital and dipolar parts, which can be as large, and isn't given as a value. In our tests on two oxides, with parallel spins, it was 0.9 and 2.9 times the measured one.", "The isomer shift is against Ru metal, from the density at the nucleus by a straight line that is fitted to the measured shifts of 11 sites. Four of those are complex ions, which we calculated in salts of our own choice. We haven't compared this nucleus's calculated couplings with measured ones.", "The gradients are those of the magnetic state, whose order, uneven filling of the orbitals or slight distortion can give a site a gradient or an asymmetry that the structure's symmetry forbids.", "The gradient at Ru depends on how its open d shell is filled, which spin–orbit coupling, left out here, can change. In our tests on four salts of Fe with nearly degenerate d orbitals, the splittings were mostly 1.6 to 3 times too large.", "Where the asymmetry is near 1, the signs and Vzz's axis say little.", "The remaining notes are on the crystal's structure and ground state.", "r²SCAN can give a metal moments that are too large, or that the real one lacks, and can choose the wrong order.", "r²SCAN's large moments on Mn made several metals' volumes over 5% too large in our tests."], "caution": "The crystal's structure or ground state is in some doubt; see the notes after the results.", "values": {"sites": {"Ru": {"isomer_shift_mm_per_s": -0.06, "quadrupole_coupling_mm_per_s": 0.25, "Vzz_1e21_V_per_m2": 3.2, "asymmetry": 0.85, "Vzz_axis": "at right angles to c (towards a neighbouring Ru)", "contact_hyperfine_field_T": null}}}, "structure": {"cell": {"a": 2.806, "c": 19.698}, "sites": [["Mn", "3a", 0, 0, 0], ["Mn", "3a", 0, 0, 0.2112], ["Ru", "3a", 0, 0, 0.4401], ["N", "3a", 0, 0, 0.6046]], "relaxed_in": "r²SCAN", "starting_structure": "a calculated one from the Alexandria database"}, "ground_state": {"method": "r²SCAN", "program": "dft", "energy_above_hull_meV_per_atom": 101, "magnetic_order": "antiferromagnetic"}, "notes_on_the_results": {"notes": ["At Ru the calculation gives a contact hyperfine field of size 15.9 T.", "By Löwdin's projections, Ru's d orbitals hold 7.36 electrons, and dxy + dx²−y² − (dxz + dyz)/2 − dz² is +0.15, with z along the axis of Vzz. These counts move charge from anions to cations, so they compare only between sites with like neighbours, and to about 0.03 electron. A positive imbalance makes Vzz more positive, but uneven p orbitals, which aren't counted, often outweigh it.", "The remaining notes are on the crystal's structure and ground state.", "In its magnetic order, a distortion strains the crystal by up to 0.5% and shifts atoms by up to 0.05 Å, which is averaged out in the structure that is given."]}, "run_times": {"this_property": ["r²SCAN single point with electric field gradients, 2 runs (8 atoms, spin-polarised): 67 s (2,016 k-points) and 1.8 min (4,320 k-points) on 16 vCPUs.", "r²SCAN single point (8 atoms, 3,136 k-points, spin-polarised): 76 s on 16 vCPUs (AMD EPYC).", "Together these used 66 vCPU-minutes."]}}